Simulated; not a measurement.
{"formula": "TlNpF5", "space_group": "Immm", "property": "effective masses", "method": {"name": "r²SCAN without spin–orbit coupling or phonons, as the bare bands' conductivity masses, averaged over each edge's carriers at 300 K", "program": "The DFT code and BoltzTraP2 26.3.1"}, "notes": ["A carrier's mass is the harmonic mean over directions.", "The distance to the next band is the least at one k-point, among the states within 0.1 eV of the edge.", "The masses are averaged over magnetic domains.", "The moments are held in their order, which a real crystal may have lost at 300 K. Another order, even of nearly the same energy, can halve or double a heavy mass.", "Values are capped at 50 mₑ. A heavier mass is only rough, and the interpolation's noise can make it far too light.", "In reality an actinide's 5f bands are much changed by spin–orbit coupling and by correlation, which are left out, so the figures for any edge that is made of them are only a rough guide.", "The remaining notes are on the crystal's structure and ground state.", "A partly filled 5f shell has several states in r²SCAN, and a calculation can end in one that is up to 0.1 eV per atom above the lowest, with another gap and another ranking of the magnetic orders.", "The ground state's moments on neptunium are the spins alone, without the orbital moments that spin–orbit coupling brings. The real moments on neptunium, and their order, may be quite different, or they may vanish.", "r²SCAN puts the filled 5f levels of neptunium too high and the empty ones too low, so the real gap may be much wider than r²SCAN's, as it was by 1.5 to 2 eV in our tests of three dioxides.", "With spin–orbit coupling a gap in r²SCAN is usually too narrow, so it needn't be nearer the real one than the gap without.", "r²SCAN can choose the wrong magnetic order, or give one to a crystal that really has none."], "caution": "Some of these results are doubtful; see the notes after them.", "values": {"electron_mass_mₑ": 6.3, "electron_masses_by_direction_mₑ": {"along a": 2.1, "along c": "over 50", "along b": "over 50"}, "electron_density_of_states_mass_mₑ": 11, "effective_density_of_conduction_states_at_300_K_per_cm3": 9e+20, "distance_to_the_next_conduction_band_of_its_spin_eV": 0.05, "hole_mass_mₑ": "over 50", "hole_masses_by_direction_mₑ": {"along a": "over 50", "along c": "over 50", "along b": "over 50"}, "hole_density_of_states_mass_mₑ": 30, "effective_density_of_valence_states_at_300_K_per_cm3": 4.1e+21, "distance_to_the_next_valence_band_of_its_spin_eV": 0.06}, "structure": {"cell": {"a": 4.542, "b": 7.771, "c": 9.639}, "sites": [["Tl", "2a", 0, 0, 0], ["Np", "2c", 0.5, 0.5, 0], ["F", "2d", 0.5, 0, 0.5], ["F", "4h", 0, 0.2762, 0.5], ["F", "4i", 0, 0, 0.2807]], "relaxed_in": "r²SCAN", "starting_structure": "a calculated one from the Alexandria database"}, "ground_state": {"method": "r²SCAN", "program": "dft", "energy_above_hull_meV_per_atom": 102, "magnetic_order": "antiferromagnetic", "kind_of_order_is_decided_in_this_method": false}, "notes_on_the_results": {"notes": ["Electrons: 2.11 mₑ along a, 17000 along c and 24000 along b, with a harmonic mean of 6.33. Their density-of-states mass, with all bands and valleys, is 10.9 mₑ. At the edge's own wavevector, the next band of its spin lies 0.14 eV higher. Among the states within 0.1 eV of the edge, that vertical distance falls to about 0.05 eV.", "Holes: 160 mₑ along a, 640 along c and 970 along b, with a harmonic mean of 330. Their density-of-states mass, with all bands and valleys, is 30.1 mₑ. At the edge's own wavevector, the next band of its spin lies 0.29 eV lower. Among the states within 0.1 eV of the edge, that vertical distance falls to about 0.06 eV.", "The gap of these bands, 1.78 eV, is well under HSE06's, 4.02, so their edges may be other states than the real ones, or have other shapes.", "The magnetic cell is twice as large as the crystal's primitive cell. That folds the bands, so the next band can be the same one, brought from another wavevector.", "The remaining notes are on the crystal's structure and ground state.", "The crystal lies 102 meV per atom above another structure of this formula, one built by analogy with a form of TlThF₅, in space group P2_1/c.", "Its orders lie further apart than couplings of spins could put them, mostly by their fillings of the 5f orbitals, so the order is in doubt."], "on_the_method": {"known_error": "We have no test on magnets or on bands as narrow as its electrons' and holes', whose masses depend strongly on the functional, and whose real carriers often hop as small polarons."}}, "run_times": {"this_property": ["r²SCAN single point with band energies, 5 runs (14 atoms, 120 k-points, spin-polarised): from 45 s (bands at 53 k-points) to 99 s (bands at 320 k-points) on 16 vCPUs, summing to 5.7 min.", "BoltzTraP2, band interpolation and Boltzmann transport (14 atoms, 14 bands, 233 irreducible k-points): 6 s on 4 vCPUs (Intel Xeon).", "Together these used 91 vCPU-minutes."]}}